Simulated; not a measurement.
{"formula": "MgMnTe2", "space_group": "P-4m2", "property": "electric field gradients and quadrupole couplings", "method": {"name": "r²SCAN+rVV10", "program": "dft", "known_error": "In our tests on 74 crystals, none a known magnet or with a U, 83 quadrupole couplings lay typically 10% from the measured ones, but small ones can be far off, and in four salts with nearly degenerate d orbitals Fe's Mössbauer splittings were mostly 1.6 to 3 times too large."}, "notes": ["The gradients are for atoms at rest. Vzz is the tensor's principal value of largest size. A coupling is the size of eQVzz/h, for the isotope's tabulated quadrupole moment Q (Stone, IAEA, INDC(NDS)-0833, 2021).", "Spin–orbit coupling is left out, which can move the gradients at and beside Te. In our tests it moved some heavy elements' by next to nothing, and Bi's in Bi₂Se₃ by over half.", "The gradients are those of the magnetic state, whose order, uneven filling of the orbitals or slight distortion can give a site a gradient or an asymmetry that the structure's symmetry forbids. Where it makes a site's atoms differ, the largest is given. An NQR line leaves out the hyperfine field of that order, which would split it.", "The remaining notes are on the crystal's structure and ground state.", "Without a U, the gap in r²SCAN+rVV10 of a compound with moments on an open d shell can be several times too narrow.", "With spin–orbit coupling a gap in r²SCAN+rVV10 is usually too narrow, so it needn't be nearer the real one than the gap without.", "r²SCAN+rVV10 can choose the wrong magnetic order, or give one to a crystal that really has none."], "caution": "Some of these results are doubtful; see the notes after them.", "structure": {"cell": {"a": 4.495, "c": 6.363}, "sites": [["Mg", "1a", 0, 0, 0], ["Mn", "1c", 0.5, 0.5, 0.5], ["Te", "2g", 0, 0.5, 0.2576]], "relaxed_in": "r²SCAN+rVV10", "starting_structure": "a calculated one from the Materials Project"}, "values": {"sites": {"Mg": {"Vzz_1e21_V_per_m2": -0.119, "asymmetry": 0.0, "isotope": "25Mg", "quadrupole_coupling_size_MHz": 0.573, "highest_NQR_line_MHz": 0.172}, "Mn": {"Vzz_1e21_V_per_m2": 0.31, "asymmetry": 0.0, "Vzz_axis": "along c", "isotope": "55Mn", "quadrupole_coupling_size_MHz": 2.44, "highest_NQR_line_MHz": 0.731}, "Te": {"Vzz_1e21_V_per_m2": -2.38, "asymmetry": 0.97}}}, "ground_state": {"method": "r²SCAN+rVV10", "program": "dft", "energy_above_hull_meV_per_atom": 19, "magnetic_order": "antiferromagnetic"}, "notes_on_the_results": {"notes": ["By Löwdin's projections, Mn's d orbitals hold 5.37 electrons, and dxy + dx²−y² − (dxz + dyz)/2 − dz² is 0.00, with z along the axis of Vzz. These counts move charge from anions to cations, so they compare only between sites with like neighbours, and to about 0.03 electron. A positive imbalance makes Vzz more positive, but uneven p orbitals, which aren't counted, often outweigh it.", "Where the asymmetry is near 1, Vzz's sign and axis say little."]}, "run_times": {"this_property": ["r²SCAN+rVV10 single point with electric field gradients (8 atoms, 147 k-points, spin-polarised): 34 s on 4 vCPUs (AMD EPYC).", "r²SCAN+rVV10 single point (8 atoms, 147 k-points, spin-polarised): 34 s on 4 vCPUs (AMD EPYC).", "Together these used 4.5 vCPU-minutes."]}}